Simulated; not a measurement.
{"formula": "BiO(IO3)", "space_group": "Pca2_1", "property": "point defect", "of": {"defect": "Dy on Bi's site"}, "method": {"name": "r²SCAN+rVV10 supercell at one k-point, searched from several starting structures in PBEsol, corrected for its size, and set against HSE06's band edges, with the 4f electrons of Dy held in the core, as many as Dy³⁺ has", "program": "VASP 6.6.1, with our DFT code for the band edges and the permittivity, and pydefect 0.10.1 for the correction", "known_error": "This sort of defect wasn't checked systematically, but donors' levels deeper than 0.1 eV were 0.4 eV from measured ones on average, and anion vacancies' 0.6 eV; any level at which the 4f shell of Dy gains or loses an electron is missing, and so is any charge that needs one; formation energies were 0.5 eV off for Schottky and Frenkel pairs, nearly all in halides, and a like calculation of neutral oxygen vacancies was 0.8 eV off."}, "notes": ["Charges from +4 to −2 were calculated, in a supercell of 96 atoms whose images lie 11.4 Å apart. There, at one mean-value k-point, away from Γ, VASP relaxed 24 defect structures with PBEsol, and then, with r²SCAN+rVV10, the best at each charge that the defect held. A relaxation stops, often at its first step in the second functional, once it is predicted to gain under 4 meV more in the first or 8 meV in the second, and that gain is counted. One that runs out of steps may have up to 50 meV left. The size correction (after Kumagai and Oba) uses a static permittivity of 17 to 41 by axis.", "The 4f electrons of Dy are held in the core, so any band edge, level or trapping that they would bring is left out.", "An electron that might trap itself beside it wasn't sought. Only the nearest neighbours are listed, so longer bonds may be left out.", "The remaining notes are on the crystal's structure and ground state.", "Without spin–orbit coupling, a wide gap in r²SCAN+rVV10 of an oxide of Bi is typically within about 10% of the measured edge of absorption.", "With spin–orbit coupling a gap in r²SCAN+rVV10 is usually too narrow, so it needn't be nearer the real one than the gap without."], "caution": "Some of these results are doubtful; see the notes after them.", "structure": {"cell": {"a": 5.621, "b": 11.016, "c": 5.702}, "sites": [["Bi", "4a", 0.016, 0.1102, 0], ["I", "4a", 0.0021, 0.368, 0.4776], ["O", "4a", 0.1177, 0.2189, 0.3859], ["O", "4a", 0.1531, 0.7017, 0.227], ["O", "4a", 0.2398, 0.001, 0.7359], ["O", "4a", 0.2418, 0.4315, 0.1342]], "relaxed_in": "r²SCAN+rVV10", "starting_structure": "a measured one from the Crystallography Open Database"}, "values": {"stable_charges": null, "transition_levels": null, "formation_energy_with_fermi_level_at_valence_band_top_eV": null, "formation_energy_with_fermi_level_in_mid_gap_eV": null}, "ground_state": {"method": "r²SCAN+rVV10", "program": "our DFT code", "energy_above_hull_meV_per_atom": 0, "magnetic_order": "none"}, "notes_on_the_results": {"notes": ["The band edges are HSE06's, by our DFT code, 3.5 eV apart. Aligned by the mean electrostatic potential, HSE06's valence-band top lies 0.53 eV below r²SCAN+rVV10's, and its conduction-band bottom 0.27 eV above r²SCAN+rVV10's, whose gap is 2.74 eV with the supercell's settings. These values leave out spin–orbit coupling, which narrows the ground state's gap by 0.23 eV. Unless it is said below, a deep level stays put while those edges move, so its depth changes by that edge's shift.", "The defect's levels aren't settled, since the search for a trapped hole found only one that has at most a quarter of its orbital on any one atom, and whose depth this method can't give. Such a carrier can still be a small polaron that one atom shares with its neighbours. By r²SCAN or r²SCAN+rVV10, with the self-interaction taken out, most that we examined had over two thirds of their orbital on seven atoms.", "What follows is what came out all the same, and none of it is settled. As the Fermi level rises through the gap, the defect's charge goes from +3 to 0. (+3/0) isn't settled: at a charge of +1, its electron might trap itself in so polar a crystal, and no distortion that would trap it was calculated. The charge of 0 may not be stable at all, since the state at a charge of +1 may lie lower.", "At a charge of 0, it has 7 O at 2.30 to 2.50 Å, where Bi had 7 O at 2.27 to 2.76 Å. At a charge of +3, with one unpaired electron and 76% of the atoms' spin on two O, it has 8 O at 2.30 to 2.57 Å, where Bi had 7 O at 2.27 to 2.76 Å, and lies 0.6 Å off the site, and one O atom has moved 1.4 Å off its site, and two O have formed a bond of 1.37 Å.", "Formation energy, not settled: 0.16 eV with the Fermi level in mid-gap (−1.33 eV at the valence-band top and 0.16 eV at the conduction-band bottom), with chemical potentials, counted from the elements at 0 K, of −9.70 eV for Dy and −2.97 eV for Bi, in equilibrium with I₂ gas at 1000 K and 1 bar, solid Bi₄O₇ from the Materials Project and solid DyBiO₄ (structure by analogy). By these energies the crystal can't form from I₂ and O₂ at 1000 K and 1 bar (−1.06 eV for I and −1.10 eV for O), so the growth that needs the least of those gases is taken, whether or not it is the best. Where the energy is below zero, the defect would form until it had moved the Fermi level. The competing phases have Dy only as trivalent, so a real phase with another valence could raise the defect's least cost.", "At a charge of +3 the defect can capture an electron from the conduction-band bottom, which frees 2.87 eV. Its luminescence isn't settled, since its levels aren't, so these numbers are only for information. The atoms then move, by 4.1 amu^½ Å in mass-weighted distance, and give 0.89 eV to phonons, so the emission peaks at 1.98 eV. Of that relaxation, 0.20 eV is the correction for the cell's size, mostly for the ions' polarisation beyond it. The motion and its forces are only those within the cell. By the forces that set off that motion, the phonons' mean energy is 75 meV, and so the Huang–Rhys factor is 12. That makes the band 0.61 eV wide at half its height in the cold, and 0.64 eV at 300 K. The two states' parabolas cross 1.1 eV up, which is the classical barrier to capture without light. Any error in HSE06's gap passes into these energies. This capture is at the level (+3/+2), 0.67 eV above the valence-band top and 2.87 eV below the conduction-band bottom. That isn't among the levels above, since the state at a charge of +2 misses being stable by 0.17 eV where it comes nearest. In that state, it has 8 O at 2.21 to 2.53 Å, where Bi had 7 O at 2.27 to 2.76 Å, and lies 0.5 Å off the site, and one O atom has moved 1.4 Å off its site, and two O have formed a bond of 1.49 Å.", "These further numbers aren't settled. By r²SCAN+rVV10's own states, at +4, +3, +2 and 0, (+3/0) lies 0.50 eV above the valence-band top. At a charge of +1 the search for a trapped hole found one that is bound by 0.39 eV, but only 24% of it lies on its leading atom. The distortion that traps the hole costs 0.61 eV, so that its light would peak at 2.54 eV. With a calculated band mass of 0.48 free-electron masses, a hydrogen-like model would bind the electron at a charge of +1 by roughly 0.035 eV."]}, "run_times": {"this_property": ["Our DFT code, r²SCAN single point (24 atoms, 24 k-points): 15 s on 4 vCPUs (AMD EPYC).", "Our DFT code, r²SCAN single point (24 atoms, 120 k-points): 10 s on 16 vCPUs (AMD EPYC).", "Our DFT code, r²SCAN single point with band energies, 3 runs (24 atoms, 24 k-points): from 13 s (bands at 48 k-points) to 21 s (bands at 61 k-points) on 16 vCPUs, summing to 54 s.", "Our DFT code, HSE06 single point with band energies (24 atoms, 24 k-points, bands at 4 k-points): 2.8 min on 16 vCPUs (AMD EPYC).", "Our DFT code, r²SCAN single point with band energies (24 atoms, 75 k-points, bands at 4 k-points): 31 s on 4 vCPUs (AMD EPYC).", "Our DFT code, r²SCAN DFPT Γ-point phonons, permittivity and Born charges with their ground state (24 atoms, 24 k-points, further k-points of its own for the field's response): 1.8 min on 16 vCPUs (AMD EPYC).", "Our DFT code, r²SCAN DFPT Γ-point phonons with their ground state (24 atoms, 100 k-points): 3.3 min on 16 vCPUs (AMD EPYC).", "pydefect, finite-size charge corrections, 32 runs: 2 to 5 s each on 4 vCPUs (Intel Xeon), summing to 78 s.", "Its runs, timed or not, include those on the perfect crystal, and any on an element, but not those behind its hull of competing phases."]}}